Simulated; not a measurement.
{"series": "Wet etching of Si(OSiH₃)₂F–OSiH₃, with 3 further water molecules", "what_changes": "the etchant", "about": "These values are gathered from the members' own records, and the series may have further members that aren't given here. A pair of members is compared in the methods that have both. The methods disagree on it if two put it in opposite orders, each by more than any stated margin, and it's otherwise too close to tell if one is within that margin. Signs are counted likewise. A percentage is null where the mean size is within the margin. Agreement between methods doesn't show that they're right.", "quantities": [{"quantity": "the free-energy barrier at 25 °C, in kJ/mol, as the largest rise from the separate reactants, their complex or an intermediate", "methods_and_checks": ["Each cluster is a free molecule, whose name gives the bond that breaks after a dash, or as atoms 1 and 2 of its SMILES, and one step's rate isn't a film's etch rate. The functionals' values are def2-TZVPD single points by PySCF 2.15.1, in SMD water unless another continuum is named, on B3LYP-D4's structures, which a learned potential proposed, and with B3LYP-D4's vibrations. Any CCSD(T) is Psi4 1.11's DLPNO, with MP2's correction to the basis limit and ωB97M-V's solvation. The separate reactants are the cluster alone, and the etchant with its waters, each at 1 mol/L but for water, which is pure. Every method's barrier is along the path whose top is the lowest found by ωB97M-V, though it may start from a minimum beside that path, and every method's highest free energy is on that same path, which needn't be the lowest by the other methods. These calculations missed their check against measurements. ωB97M-V's barriers are 13 kJ/mol (17%) off on average for molecules in water, and order 49 of 53 clearly different pairs rightly, but its differences are about as far off as the measured ones are large. Against films' etch rates it's 27 kJ/mol (30%) off for Si, Ge and their compounds, and 44 (54%) too low for metals' oxides. It orders only 24 of 35 clear pairs of films rightly, and wrongly makes nitride faster than silica in dilute HF, and Ge slower than Si in H₂O₂.", {"for": ["OH⁻", "H₃O⁺ (hydrolysis)", "water, helped by HF", "water, helped by F⁻", "water, helped by H₃PO₄", "water, helped by H₂PO₄⁻", "water, helped by H₂SO₄", "water, helped by NH₃", "water, helped by NH₄⁺", "water, helped by ethylenediamine", "OH⁻ with N(CH₃)₄⁺", "water, helped by acetic acid"], "about": "Water's own path also runs in such a bath, so a barrier above water's doesn't mean that this etchant slows the step."}, {"for": ["H₃O⁺ (hydrolysis)"], "about": "H₃O⁺ has to stay beside the bond, and one of its own few waters attacks, so its barrier is probably higher than in a bath. "}, {"for": ["two HF", "HF with H₃O⁺", "F⁻ with NH₄⁺", "HF₂⁻ with NH₄⁺", "HF with HCl", "HF with acetic acid", "HF with H₃PO₄", "H₃PO₄ with H₃O⁺", "H₂SO₄", "water, helped by H₂SO₄", "HCl", "OH⁻ with N(CH₃)₄⁺"], "about": "The etchant's parts start together, and the cost of bringing them together from a dilute bath is left out."}], "members": [{"member": "water", "note": "Associative.", "ωB97M-V": 63.9, "PBE0-D3(BJ)": 62.0, "r²SCAN-D4": 52.1, "LC-ωPBE-D3(BJ)": 61.6, "CCSD(T)": 82.6, "ωB97M-V in C-PCM": 77.3}, {"member": "OH⁻", "note": "Associative.", "ωB97M-V": 50.3, "PBE0-D3(BJ)": 44.9, "r²SCAN-D4": 43.9, "LC-ωPBE-D3(BJ)": 50.6, "CCSD(T)": 53.1, "ωB97M-V in C-PCM": 46.6}, {"member": "H₃O⁺ (hydrolysis)", "note": "Associative.", "PBE0-D3(BJ)": 90.0, "r²SCAN-D4": 82.5, "LC-ωPBE-D3(BJ)": 86.9, "CCSD(T)": 104.0, "ωB97M-V in C-PCM": 106.9}, {"member": "HF", "note": "Associative.", "ωB97M-V": 42.1, "PBE0-D3(BJ)": 51.1, "r²SCAN-D4": 46.0, "LC-ωPBE-D3(BJ)": 48.9, "CCSD(T)": 51.4, "ωB97M-V in C-PCM": 52.9}, {"member": "F⁻", "note": "Associative. Its record lists a doubt.", "ωB97M-V": 72.9, "PBE0-D3(BJ)": 75.7, "r²SCAN-D4": 64.2, "LC-ωPBE-D3(BJ)": 82.9, "CCSD(T)": 78.5, "ωB97M-V in C-PCM": 74.7}, {"member": "HF₂⁻", "note": "Associative.", "ωB97M-V": 54.3, "r²SCAN-D4": 45.1, "CCSD(T)": 74.0, "ωB97M-V in C-PCM": 61.2}, {"member": "two HF", "note": "Associative. Its zero leaves out the coming together of HF and HF from a dilute bath, whose free energy is +4 kJ/mol by ωB97M-V at 1 mol/L, from three waters round each.", "ωB97M-V": 57.7, "PBE0-D3(BJ)": 65.8, "r²SCAN-D4": 57.3, "LC-ωPBE-D3(BJ)": 63.5, "ωB97M-V in C-PCM": 75.1}, {"member": "H₂F₃⁻", "note": "Associative.", "ωB97M-V": 45.2, "PBE0-D3(BJ)": 54.4, "r²SCAN-D4": 44.8, "LC-ωPBE-D3(BJ)": 54.9, "ωB97M-V in C-PCM": 58.8}, {"member": "HF with H₃O⁺", "note": "Associative. Its zero leaves out the coming together of HF and H₃O⁺ from a dilute bath, whose free energy is +21 kJ/mol by ωB97M-V at 1 mol/L, from three waters round each.", "ωB97M-V": 63.3, "PBE0-D3(BJ)": 71.8, "r²SCAN-D4": 65.7, "LC-ωPBE-D3(BJ)": 68.9, "CCSD(T)": 76.2, "ωB97M-V in C-PCM": 82.1}, {"member": "F⁻ with NH₄⁺", "note": "Associative. Its zero leaves out the coming together of F⁻ and NH₄⁺ from a dilute bath, whose free energy is −6 kJ/mol by ωB97M-V at 1 mol/L, from three waters round each.", "ωB97M-V": 82.6, "PBE0-D3(BJ)": 85.4, "r²SCAN-D4": 66.4, "LC-ωPBE-D3(BJ)": 84.3, "ωB97M-V in C-PCM": 82.7}, {"member": "HF₂⁻ with NH₄⁺", "note": "Associative. Its zero leaves out the coming together of HF₂⁻ and NH₄⁺ from a dilute bath, whose free energy is +11 kJ/mol by ωB97M-V at 1 mol/L, from three waters round each.", "ωB97M-V": 53.7, "PBE0-D3(BJ)": 60.4, "r²SCAN-D4": 51.9, "LC-ωPBE-D3(BJ)": 58.7, "ωB97M-V in C-PCM": 60.7}, {"member": "HF with HCl", "note": "Associative. Its zero leaves out the coming together of Cl⁻, H₃O⁺ and HF from a dilute bath, whose free energy is +45 kJ/mol by ωB97M-V at 1 mol/L, from three waters round each.", "ωB97M-V": 60.0, "PBE0-D3(BJ)": 68.1, "r²SCAN-D4": 61.7, "LC-ωPBE-D3(BJ)": 65.3, "ωB97M-V in C-PCM": 74.6}, {"member": "HF with acetic acid", "note": "Associative. Its zero leaves out the coming together of C₂H₄O₂ and HF from a dilute bath, whose free energy is +5 kJ/mol by ωB97M-V at 1 mol/L, from three waters round each.", "ωB97M-V": 44.0, "PBE0-D3(BJ)": 52.3, "r²SCAN-D4": 42.1, "LC-ωPBE-D3(BJ)": 47.8, "ωB97M-V in C-PCM": 58.2}, {"member": "HF with H₃PO₄", "note": "Associative. Its zero leaves out the coming together of HF and H₃PO₄ from a dilute bath, whose free energy is +3 kJ/mol by ωB97M-V at 1 mol/L, from three waters round each.", "ωB97M-V": 60.0, "PBE0-D3(BJ)": 64.4, "r²SCAN-D4": 55.6, "LC-ωPBE-D3(BJ)": 62.5, "ωB97M-V in C-PCM": 71.3}, {"member": "water, helped by HF", "note": "Associative.", "ωB97M-V": 69.8, "PBE0-D3(BJ)": 70.0, "r²SCAN-D4": 57.7, "LC-ωPBE-D3(BJ)": 68.1, "ωB97M-V in C-PCM": 81.7}, {"member": "water, helped by F⁻", "note": "Associative.", "ωB97M-V": 66.3, "PBE0-D3(BJ)": 69.2, "r²SCAN-D4": 59.5, "LC-ωPBE-D3(BJ)": 71.1, "ωB97M-V in C-PCM": 62.8}, {"member": "H₃PO₄", "note": "Associative.", "ωB97M-V": 57.1, "PBE0-D3(BJ)": 57.8, "r²SCAN-D4": 55.7, "LC-ωPBE-D3(BJ)": 56.7, "ωB97M-V in C-PCM": 62.7}, {"member": "H₂PO₄⁻", "note": "Associative.", "ωB97M-V": 42.5, "PBE0-D3(BJ)": 40.9, "r²SCAN-D4": 36.2, "LC-ωPBE-D3(BJ)": 35.5, "ωB97M-V in C-PCM": 42.4}, {"member": "H₃PO₄ with H₃O⁺", "note": "Associative. Its zero leaves out the coming together of H₃PO₄ and H₃O⁺ from a dilute bath, whose free energy is +10 kJ/mol by ωB97M-V at 1 mol/L, from three waters round each.", "ωB97M-V": 74.7, "PBE0-D3(BJ)": 73.9, "r²SCAN-D4": 74.0, "LC-ωPBE-D3(BJ)": 74.7, "ωB97M-V in C-PCM": 90.7}, {"member": "water, helped by H₃PO₄", "note": "Associative.", "ωB97M-V": 61.9, "r²SCAN-D4": 59.4, "LC-ωPBE-D3(BJ)": 61.4}, {"member": "water, helped by H₂PO₄⁻", "note": "Associative.", "ωB97M-V": 52.3, "PBE0-D3(BJ)": 55.8, "r²SCAN-D4": 51.5, "LC-ωPBE-D3(BJ)": 53.8, "ωB97M-V in C-PCM": 57.0}, {"member": "H₂SO₄", "note": "Associative. Its zero leaves out the coming together of HSO₄⁻ and H₃O⁺ from a dilute bath, whose free energy is +21 kJ/mol by ωB97M-V at 1 mol/L, from three waters round each.", "ωB97M-V": 73.2, "PBE0-D3(BJ)": 78.2, "r²SCAN-D4": 75.7, "LC-ωPBE-D3(BJ)": 73.1, "ωB97M-V in C-PCM": 69.2}, {"member": "water, helped by H₂SO₄", "note": "Associative. Its zero leaves out the coming together of HSO₄⁻ and H₃O⁺ from a dilute bath, whose free energy is +13 kJ/mol by ωB97M-V at 1 mol/L, from three waters round each.", "ωB97M-V": 75.2, "PBE0-D3(BJ)": 74.4, "r²SCAN-D4": 68.1, "LC-ωPBE-D3(BJ)": 68.8, "ωB97M-V in C-PCM": 81.4}, {"member": "HCl", "note": "Associative. Its zero leaves out the coming together of Cl⁻ and H₃O⁺ from a dilute bath, whose free energy is +22 kJ/mol by ωB97M-V at 1 mol/L, from three waters round each.", "ωB97M-V": 87.9, "PBE0-D3(BJ)": 97.2, "r²SCAN-D4": 100.0, "LC-ωPBE-D3(BJ)": 89.0, "ωB97M-V in C-PCM": 92.2}, {"member": "NH₃", "note": "Associative. Its record lists a doubt.", "ωB97M-V": 78.5, "PBE0-D3(BJ)": 78.5, "r²SCAN-D4": 67.0, "LC-ωPBE-D3(BJ)": 73.0, "ωB97M-V in C-PCM": 86.0}, {"member": "water, helped by NH₃", "note": "Associative.", "ωB97M-V": 54.8, "PBE0-D3(BJ)": 61.1, "ωB97M-V in C-PCM": 60.1}, {"member": "water, helped by NH₄⁺", "note": "Associative.", "ωB97M-V": 74.8, "PBE0-D3(BJ)": 71.6, "r²SCAN-D4": 63.2, "LC-ωPBE-D3(BJ)": 73.1, "ωB97M-V in C-PCM": 89.0}, {"member": "water, helped by ethylenediamine", "note": "Associative.", "ωB97M-V": 42.2, "PBE0-D3(BJ)": 45.7, "r²SCAN-D4": 41.3, "LC-ωPBE-D3(BJ)": 42.6, "ωB97M-V in C-PCM": 45.1}, {"member": "OH⁻ with N(CH₃)₄⁺", "note": "Associative. Its zero leaves out the coming together of C₄H₁₂N⁺ and OH⁻ from a dilute bath, whose free energy is +6 kJ/mol by ωB97M-V at 1 mol/L, from three waters round each.", "ωB97M-V": 46.5, "PBE0-D3(BJ)": 43.1, "r²SCAN-D4": 40.5, "LC-ωPBE-D3(BJ)": 47.2, "ωB97M-V in C-PCM": 50.5}, {"member": "NH₂O⁻", "note": "Associative.", "ωB97M-V": 60.0, "PBE0-D3(BJ)": 56.4, "r²SCAN-D4": 51.2, "LC-ωPBE-D3(BJ)": 56.9, "ωB97M-V in C-PCM": 66.4}, {"member": "NH₂OH, by its O", "note": "Associative.", "ωB97M-V": 72.7, "PBE0-D3(BJ)": 78.3, "r²SCAN-D4": 71.1, "LC-ωPBE-D3(BJ)": 76.0, "ωB97M-V in C-PCM": 81.8}, {"member": "HO₂⁻, keeping its O–O bond", "note": "Associative. Its record lists a doubt.", "ωB97M-V": 67.6, "PBE0-D3(BJ)": 62.9, "r²SCAN-D4": 61.7, "LC-ωPBE-D3(BJ)": 67.8, "ωB97M-V in C-PCM": 65.2}, {"member": "H₂O₂, keeping its O–O bond", "note": "Associative.", "ωB97M-V": 80.2, "PBE0-D3(BJ)": 85.3, "r²SCAN-D4": 76.7, "LC-ωPBE-D3(BJ)": 86.6, "ωB97M-V in C-PCM": 80.9}, {"member": "acetic acid", "note": "Associative.", "ωB97M-V": 75.9, "PBE0-D3(BJ)": 85.0, "r²SCAN-D4": 79.0, "LC-ωPBE-D3(BJ)": 80.8, "ωB97M-V in C-PCM": 80.7}, {"member": "water, helped by acetic acid", "note": "Associative.", "ωB97M-V": 70.7, "PBE0-D3(BJ)": 66.9, "r²SCAN-D4": 58.5, "LC-ωPBE-D3(BJ)": 66.6, "ωB97M-V in C-PCM": 78.0}]}, {"quantity": "the path's highest free energy above the separate reactants at 25 °C, in kJ/mol", "methods_and_checks": ["Each cluster is a free molecule, whose name gives the bond that breaks after a dash, or as atoms 1 and 2 of its SMILES, and one step's rate isn't a film's etch rate. The functionals' values are def2-TZVPD single points by PySCF 2.15.1, in SMD water unless another continuum is named, on B3LYP-D4's structures, which a learned potential proposed, and with B3LYP-D4's vibrations. Any CCSD(T) is Psi4 1.11's DLPNO, with MP2's correction to the basis limit and ωB97M-V's solvation. The separate reactants are the cluster alone, and the etchant with its waters, each at 1 mol/L but for water, which is pure. Every method's barrier is along the path whose top is the lowest found by ωB97M-V, though it may start from a minimum beside that path, and every method's highest free energy is on that same path, which needn't be the lowest by the other methods. These calculations missed their check against measurements. ωB97M-V's barriers are 13 kJ/mol (17%) off on average for molecules in water, and order 49 of 53 clearly different pairs rightly, but its differences are about as far off as the measured ones are large. Against films' etch rates it's 27 kJ/mol (30%) off for Si, Ge and their compounds, and 44 (54%) too low for metals' oxides. It orders only 24 of 35 clear pairs of films rightly, and wrongly makes nitride faster than silica in dilute HF, and Ge slower than Si in H₂O₂.", {"for": ["OH⁻", "H₃O⁺ (hydrolysis)", "water, helped by HF", "water, helped by F⁻", "water, helped by H₃PO₄", "water, helped by H₂PO₄⁻", "water, helped by H₂SO₄", "water, helped by NH₃", "water, helped by NH₄⁺", "water, helped by ethylenediamine", "OH⁻ with N(CH₃)₄⁺", "water, helped by acetic acid"], "about": "Water's own path also runs in such a bath, so a barrier above water's doesn't mean that this etchant slows the step."}, {"for": ["H₃O⁺ (hydrolysis)"], "about": "H₃O⁺ has to stay beside the bond, and one of its own few waters attacks, so its barrier is probably higher than in a bath. "}, {"for": ["two HF", "HF with H₃O⁺", "F⁻ with NH₄⁺", "HF₂⁻ with NH₄⁺", "HF with HCl", "HF with acetic acid", "HF with H₃PO₄", "H₃PO₄ with H₃O⁺", "H₂SO₄", "water, helped by H₂SO₄", "HCl", "OH⁻ with N(CH₃)₄⁺"], "about": "The etchant's parts start together, and the cost of bringing them together from a dilute bath is left out."}], "members": [{"member": "water", "ωB97M-V": 63.9, "PBE0-D3(BJ)": 62.0, "r²SCAN-D4": 52.1, "LC-ωPBE-D3(BJ)": 61.6, "CCSD(T)": 82.6, "ωB97M-V in C-PCM": 77.3}, {"member": "OH⁻", "ωB97M-V": 36.8, "PBE0-D3(BJ)": 44.5, "r²SCAN-D4": 35.1, "LC-ωPBE-D3(BJ)": 44.7, "CCSD(T)": 47.1, "ωB97M-V in C-PCM": 36.8}, {"member": "H₃O⁺ (hydrolysis)", "PBE0-D3(BJ)": 90.0, "r²SCAN-D4": 82.5, "LC-ωPBE-D3(BJ)": 86.9, "CCSD(T)": 104.0, "ωB97M-V in C-PCM": 106.9}, {"member": "HF", "ωB97M-V": 42.1, "PBE0-D3(BJ)": 51.1, "r²SCAN-D4": 46.0, "LC-ωPBE-D3(BJ)": 48.9, "CCSD(T)": 51.4, "ωB97M-V in C-PCM": 52.9}, {"member": "F⁻", "ωB97M-V": 72.9, "PBE0-D3(BJ)": 75.7, "r²SCAN-D4": 64.2, "LC-ωPBE-D3(BJ)": 82.9, "CCSD(T)": 78.5, "ωB97M-V in C-PCM": 74.7}, {"member": "HF₂⁻", "ωB97M-V": 54.3, "r²SCAN-D4": 45.1, "CCSD(T)": 74.0, "ωB97M-V in C-PCM": 61.2}, {"member": "two HF", "ωB97M-V": 57.7, "PBE0-D3(BJ)": 65.8, "r²SCAN-D4": 57.3, "LC-ωPBE-D3(BJ)": 63.5, "ωB97M-V in C-PCM": 75.1}, {"member": "H₂F₃⁻", "ωB97M-V": 45.2, "PBE0-D3(BJ)": 54.4, "r²SCAN-D4": 44.8, "LC-ωPBE-D3(BJ)": 54.9, "ωB97M-V in C-PCM": 58.8}, {"member": "HF with H₃O⁺", "ωB97M-V": 63.3, "PBE0-D3(BJ)": 71.8, "r²SCAN-D4": 65.7, "LC-ωPBE-D3(BJ)": 68.9, "CCSD(T)": 76.2, "ωB97M-V in C-PCM": 82.1}, {"member": "F⁻ with NH₄⁺", "ωB97M-V": 82.6, "PBE0-D3(BJ)": 85.4, "r²SCAN-D4": 66.4, "LC-ωPBE-D3(BJ)": 84.3, "ωB97M-V in C-PCM": 82.7}, {"member": "HF₂⁻ with NH₄⁺", "ωB97M-V": 53.7, "PBE0-D3(BJ)": 60.4, "r²SCAN-D4": 51.9, "LC-ωPBE-D3(BJ)": 58.7, "ωB97M-V in C-PCM": 60.7}, {"member": "HF with HCl", "ωB97M-V": 60.0, "PBE0-D3(BJ)": 68.1, "r²SCAN-D4": 61.7, "LC-ωPBE-D3(BJ)": 65.3, "ωB97M-V in C-PCM": 74.6}, {"member": "HF with acetic acid", "ωB97M-V": 44.0, "PBE0-D3(BJ)": 52.3, "r²SCAN-D4": 42.1, "LC-ωPBE-D3(BJ)": 47.8, "ωB97M-V in C-PCM": 58.2}, {"member": "HF with H₃PO₄", "ωB97M-V": 60.0, "PBE0-D3(BJ)": 64.4, "r²SCAN-D4": 55.6, "LC-ωPBE-D3(BJ)": 62.5, "ωB97M-V in C-PCM": 71.3}, {"member": "water, helped by HF", "ωB97M-V": 69.8, "PBE0-D3(BJ)": 70.0, "r²SCAN-D4": 57.7, "LC-ωPBE-D3(BJ)": 68.1, "ωB97M-V in C-PCM": 81.7}, {"member": "water, helped by F⁻", "ωB97M-V": 66.3, "PBE0-D3(BJ)": 69.2, "r²SCAN-D4": 59.5, "LC-ωPBE-D3(BJ)": 71.1, "ωB97M-V in C-PCM": 62.8}, {"member": "H₃PO₄", "ωB97M-V": 57.1, "PBE0-D3(BJ)": 57.8, "r²SCAN-D4": 55.7, "LC-ωPBE-D3(BJ)": 56.7, "ωB97M-V in C-PCM": 62.7}, {"member": "H₂PO₄⁻", "ωB97M-V": 42.5, "PBE0-D3(BJ)": 40.9, "r²SCAN-D4": 36.2, "LC-ωPBE-D3(BJ)": 35.5, "ωB97M-V in C-PCM": 42.4}, {"member": "H₃PO₄ with H₃O⁺", "ωB97M-V": 74.7, "PBE0-D3(BJ)": 73.9, "r²SCAN-D4": 74.0, "LC-ωPBE-D3(BJ)": 74.7, "ωB97M-V in C-PCM": 90.7}, {"member": "water, helped by H₃PO₄", "ωB97M-V": 61.9, "r²SCAN-D4": 59.4, "LC-ωPBE-D3(BJ)": 61.4}, {"member": "water, helped by H₂PO₄⁻", "ωB97M-V": 52.3, "PBE0-D3(BJ)": 55.8, "r²SCAN-D4": 51.5, "LC-ωPBE-D3(BJ)": 53.8, "ωB97M-V in C-PCM": 57.0}, {"member": "H₂SO₄", "ωB97M-V": 73.2, "PBE0-D3(BJ)": 78.2, "r²SCAN-D4": 75.7, "LC-ωPBE-D3(BJ)": 73.1, "ωB97M-V in C-PCM": 69.2}, {"member": "water, helped by H₂SO₄", "ωB97M-V": 75.2, "PBE0-D3(BJ)": 74.4, "r²SCAN-D4": 68.1, "LC-ωPBE-D3(BJ)": 68.8, "ωB97M-V in C-PCM": 81.4}, {"member": "HCl", "ωB97M-V": 87.9, "PBE0-D3(BJ)": 97.2, "r²SCAN-D4": 100.0, "LC-ωPBE-D3(BJ)": 89.0, "ωB97M-V in C-PCM": 92.2}, {"member": "NH₃", "ωB97M-V": 78.5, "PBE0-D3(BJ)": 78.5, "r²SCAN-D4": 67.0, "LC-ωPBE-D3(BJ)": 73.0, "ωB97M-V in C-PCM": 86.0}, {"member": "water, helped by NH₃", "ωB97M-V": 54.8, "PBE0-D3(BJ)": 61.1, "ωB97M-V in C-PCM": 60.1}, {"member": "water, helped by NH₄⁺", "ωB97M-V": 74.8, "PBE0-D3(BJ)": 71.6, "r²SCAN-D4": 63.2, "LC-ωPBE-D3(BJ)": 73.1, "ωB97M-V in C-PCM": 89.0}, {"member": "water, helped by ethylenediamine", "ωB97M-V": 40.1, "PBE0-D3(BJ)": 45.7, "r²SCAN-D4": 41.3, "LC-ωPBE-D3(BJ)": 42.6, "ωB97M-V in C-PCM": 41.0}, {"member": "OH⁻ with N(CH₃)₄⁺", "ωB97M-V": 41.8, "PBE0-D3(BJ)": 43.1, "r²SCAN-D4": 39.3, "LC-ωPBE-D3(BJ)": 41.9, "ωB97M-V in C-PCM": 49.0}, {"member": "NH₂O⁻", "ωB97M-V": 49.3, "PBE0-D3(BJ)": 53.7, "r²SCAN-D4": 48.1, "LC-ωPBE-D3(BJ)": 54.0, "ωB97M-V in C-PCM": 48.8}, {"member": "NH₂OH, by its O", "ωB97M-V": 72.7, "PBE0-D3(BJ)": 78.3, "r²SCAN-D4": 71.1, "LC-ωPBE-D3(BJ)": 76.0, "ωB97M-V in C-PCM": 81.8}, {"member": "HO₂⁻, keeping its O–O bond", "ωB97M-V": 61.4, "PBE0-D3(BJ)": 62.9, "r²SCAN-D4": 55.5, "LC-ωPBE-D3(BJ)": 67.8, "ωB97M-V in C-PCM": 57.2}, {"member": "H₂O₂, keeping its O–O bond", "ωB97M-V": 80.2, "PBE0-D3(BJ)": 85.3, "r²SCAN-D4": 76.7, "LC-ωPBE-D3(BJ)": 86.6, "ωB97M-V in C-PCM": 80.9}, {"member": "acetic acid", "ωB97M-V": 75.9, "PBE0-D3(BJ)": 85.0, "r²SCAN-D4": 79.0, "LC-ωPBE-D3(BJ)": 80.8, "ωB97M-V in C-PCM": 80.7}, {"member": "water, helped by acetic acid", "ωB97M-V": 70.7, "PBE0-D3(BJ)": 66.9, "r²SCAN-D4": 58.5, "LC-ωPBE-D3(BJ)": 66.6, "ωB97M-V in C-PCM": 78.0}]}, {"quantity": "the free energy of the whole reaction with the neutral reagent, between separate molecules with no explicit water at 25 °C, in kJ/mol", "methods_and_checks": ["Each cluster is a free molecule, whose name gives the bond that breaks after a dash, or as atoms 1 and 2 of its SMILES, and one step's rate isn't a film's etch rate. The functionals' values are def2-TZVPD single points by PySCF 2.15.1, in SMD water unless another continuum is named, on B3LYP-D4's structures, which a learned potential proposed, and with B3LYP-D4's vibrations. Any CCSD(T) is Psi4 1.11's DLPNO, with MP2's correction to the basis limit and ωB97M-V's solvation. The separate reactants are the cluster alone, and the etchant with its waters, each at 1 mol/L but for water, which is pure.", "Against eight measured equilibria, ωB97M-V's net reactions are 28 kJ/mol (109%) too favourable for the four in which HF replaces a borate's OH, and 6 (47%) off on average for the rest.", {"for": ["HF"], "about": "Against the NBS tables (Wagman et al., J. Phys. Chem. Ref. Data 11, Suppl. 2, 1982), ωB97M-V in SMD hydrates a lone HF 14 kJ/mol (43%) too weakly, and a water 4 kJ/mol (16%) too strongly, which by itself makes the side with HF too high."}], "members": [{"member": "water", "ωB97M-V": 5.2, "PBE0-D3(BJ)": 6.0, "r²SCAN-D4": 4.6, "LC-ωPBE-D3(BJ)": 7.8, "CCSD(T)": 7.5, "ωB97M-V in C-PCM": 6.1}, {"member": "HF", "ωB97M-V": -23.7, "PBE0-D3(BJ)": -21.8, "r²SCAN-D4": -26.6, "LC-ωPBE-D3(BJ)": -19.7, "CCSD(T)": -23.1, "ωB97M-V in C-PCM": -20.4}, {"member": "H₃PO₄", "ωB97M-V": 15.3, "PBE0-D3(BJ)": 15.4, "r²SCAN-D4": 16.6, "LC-ωPBE-D3(BJ)": 13.8, "CCSD(T)": 17.0, "ωB97M-V in C-PCM": 20.5}, {"member": "H₂SO₄", "ωB97M-V": 31.8, "PBE0-D3(BJ)": 33.0, "r²SCAN-D4": 33.0, "LC-ωPBE-D3(BJ)": 31.7, "CCSD(T)": 32.9, "ωB97M-V in C-PCM": 31.7}, {"member": "HCl", "ωB97M-V": 21.9, "PBE0-D3(BJ)": 18.2, "r²SCAN-D4": 21.6, "LC-ωPBE-D3(BJ)": 22.5, "CCSD(T)": 24.1, "ωB97M-V in C-PCM": 28.6}, {"member": "NH₃", "ωB97M-V": 43.3, "PBE0-D3(BJ)": 41.8, "r²SCAN-D4": 45.3, "LC-ωPBE-D3(BJ)": 42.5, "CCSD(T)": 46.7, "ωB97M-V in C-PCM": 50.0}, {"member": "NH₂OH, by its O", "ωB97M-V": 19.2, "PBE0-D3(BJ)": 22.7, "r²SCAN-D4": 18.4, "LC-ωPBE-D3(BJ)": 24.5, "CCSD(T)": 20.9, "ωB97M-V in C-PCM": 22.9}, {"member": "H₂O₂, keeping its O–O bond", "ωB97M-V": 34.8, "PBE0-D3(BJ)": 37.7, "r²SCAN-D4": 32.2, "LC-ωPBE-D3(BJ)": 40.5, "CCSD(T)": 36.0, "ωB97M-V in C-PCM": 35.1}, {"member": "acetic acid", "ωB97M-V": 29.3, "PBE0-D3(BJ)": 32.9, "r²SCAN-D4": 30.5, "LC-ωPBE-D3(BJ)": 32.9, "CCSD(T)": 31.2, "ωB97M-V in C-PCM": 30.9}], "agreement": {"margin": 4.0, "all methods": {"on_each_member's_sign": {"agree": 9, "disagree": 0}, "on_each_pair's_order": {"agree": 27, "disagree": 1, "too_close_to_tell": 8}}, "PBE0-D3(BJ) against ωB97M-V": {"on_each_member's_sign": {"agree": 9, "disagree": 0}, "on_each_pair's_order": {"agree": 31, "disagree": 0, "too_close_to_tell": 5}, "mean_difference": 0.978, "mean_absolute_difference_as_percent_of_the_mean_size": 8.6, "mean_absolute_difference_in_changes_between_members_as_percent_of_their_mean_size": 12.7}, "r²SCAN-D4 against ωB97M-V": {"on_each_member's_sign": {"agree": 9, "disagree": 0}, "on_each_pair's_order": {"agree": 31, "disagree": 0, "too_close_to_tell": 5}, "mean_difference": -0.167, "mean_absolute_difference_as_percent_of_the_mean_size": 5.7, "mean_absolute_difference_in_changes_between_members_as_percent_of_their_mean_size": 9.3}, "LC-ωPBE-D3(BJ) against ωB97M-V": {"on_each_member's_sign": {"agree": 9, "disagree": 0}, "on_each_pair's_order": {"agree": 31, "disagree": 0, "too_close_to_tell": 5}, "mean_difference": 2.16, "mean_absolute_difference_as_percent_of_the_mean_size": 10.8, "mean_absolute_difference_in_changes_between_members_as_percent_of_their_mean_size": 14.6}, "CCSD(T) against ωB97M-V": {"on_each_member's_sign": {"agree": 9, "disagree": 0}, "on_each_pair's_order": {"agree": 32, "disagree": 0, "too_close_to_tell": 4}, "mean_difference": 1.79, "mean_absolute_difference_as_percent_of_the_mean_size": 7.2, "mean_absolute_difference_in_changes_between_members_as_percent_of_their_mean_size": 4.3}, "ωB97M-V in C-PCM against ωB97M-V": {"on_each_member's_sign": {"agree": 9, "disagree": 0}, "on_each_pair's_order": {"agree": 30, "disagree": 0, "too_close_to_tell": 6}, "mean_difference": 3.14, "mean_absolute_difference_as_percent_of_the_mean_size": 12.7, "mean_absolute_difference_in_changes_between_members_as_percent_of_their_mean_size": 14.3}}}]}